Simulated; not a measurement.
{"series": "addition to dangling bonds, as the reaction changes (crystal: Si; face: (110); cover of the other sites: H; at two bonded surface atoms (bare Ge and bare Ge))", "what_changes": "the reaction", "about": "These values are gathered from the members' own records, and the series may have further members that aren't given here. A pair of members is compared in the methods that have both. The methods disagree on it if two put it in opposite orders, each by more than any stated margin, and it's otherwise too close to tell if one is within that margin. Signs are counted likewise. A percentage is null where the mean size is within the margin. Agreement between methods doesn't show that they're right.", "quantities": [{"quantity": "the largest rise on the whole way from the reactants to the products, any desorption included, in eV", "methods_and_checks": ["Plane-wave PAW DFT on slabs in the DFT code, with no zero-point terms. A learned potential proposed the structures, r²SCAN+rVV10 converged them, and any other method is a single point on those. This sort of step missed our check against measurements. Against the measured activation energy of acetylene's sticking on Si(001), with zero-point terms added and the lowest of our mechanisms, r²SCAN+rVV10 was 0.50 eV too low (311% of its size). On the same structures the error was 0.48 eV (302%) in HSE06-D3(BJ), 0.41 eV (255%) in rev-vdW-DF2, 0.01 eV (6%) in RPBE. An apparent activation energy of sticking is only a rough measure of the saddle's energy from the gas. RPBE has no dispersion term, so can put a state that dispersion binds, as it does a large adsorbed molecule, far too high. The methods' agreement is therefore also counted without it. A value “on a cluster” is a hybrid's on the slab, corrected to the named method on a cluster that is cut from it, and so isn't independent of that hybrid's."], "members": [{"member": "GeCl₂(g) → GeCl₂*", "note": "Its own record lists a doubt. Its barrier counts from a state that already has one of the new bonds, so its saddle is only the later part's.", "r²SCAN+rVV10": 0.19, "CCSD(T) on a cluster": 0.2, "HSE06-D3(BJ)": 0.19, "rev-vdW-DF2": 0.23, "RPBE": 0.16, "ωB97M-V on a cluster": 0.22}, {"member": "GeH₂(g) → GeH₂*", "note": "No saddle was found.", "r²SCAN+rVV10": 0.0}, {"member": "SiCl₂(g) → SiCl₂*", "note": "No saddle was found.", "r²SCAN+rVV10": 0.0}, {"member": "SiHCl(g) → SiHCl*", "note": "No saddle was found.", "r²SCAN+rVV10": 0.0}, {"member": "SiH₂(g) → SiH₂*", "note": "No saddle was found. Its own record lists a doubt.", "r²SCAN+rVV10": 0.0}]}, {"quantity": "the reaction energy, in eV", "methods_and_checks": ["Plane-wave PAW DFT on slabs in the DFT code, with no zero-point terms. A learned potential proposed the structures, r²SCAN+rVV10 converged them, and any other method is a single point on those. This sort of step missed our check against measurements. Against the measured activation energy of acetylene's sticking on Si(001), with zero-point terms added and the lowest of our mechanisms, r²SCAN+rVV10 was 0.50 eV too low (311% of its size). On the same structures the error was 0.48 eV (302%) in HSE06-D3(BJ), 0.41 eV (255%) in rev-vdW-DF2, 0.01 eV (6%) in RPBE. An apparent activation energy of sticking is only a rough measure of the saddle's energy from the gas. RPBE has no dispersion term, so can put a state that dispersion binds, as it does a large adsorbed molecule, far too high. The methods' agreement is therefore also counted without it. A value “on a cluster” is a hybrid's on the slab, corrected to the named method on a cluster that is cut from it, and so isn't independent of that hybrid's."], "members": [{"member": "GeCl₂(g) → GeCl₂*", "note": "Its own record lists a doubt. Its barrier counts from a state that already has one of the new bonds, so its saddle is only the later part's.", "r²SCAN+rVV10": -1.1, "CCSD(T) on a cluster": -1.06, "HSE06-D3(BJ)": -1.15, "rev-vdW-DF2": -0.65, "RPBE": -0.08, "ωB97M-V on a cluster": -0.85}, {"member": "GeH₂(g) → GeH₂*", "r²SCAN+rVV10": -2.4, "CCSD(T) on a cluster": -2.3, "HSE06-D3(BJ)": -2.36, "rev-vdW-DF2": -1.88, "RPBE": -1.43, "ωB97M-V on a cluster": -2.12}, {"member": "SiCl₂(g) → SiCl₂*", "r²SCAN+rVV10": -1.95, "CCSD(T) on a cluster": -1.87, "HSE06-D3(BJ)": -1.98, "rev-vdW-DF2": -1.43, "RPBE": -0.86, "ωB97M-V on a cluster": -1.65}, {"member": "SiHCl(g) → SiHCl*", "r²SCAN+rVV10": -2.59, "CCSD(T) on a cluster": -2.43, "HSE06-D3(BJ)": -2.56, "rev-vdW-DF2": -2.05, "RPBE": -1.58, "ωB97M-V on a cluster": -2.25}, {"member": "SiH₂(g) → SiH₂*", "note": "Its own record lists a doubt.", "r²SCAN+rVV10": -3.02, "CCSD(T) on a cluster": -2.84, "HSE06-D3(BJ)": -2.98, "rev-vdW-DF2": -2.51, "RPBE": -2.12, "ωB97M-V on a cluster": -2.7}], "agreement": {"margin": 0.03, "all methods but CCSD(T) on a cluster and RPBE and ωB97M-V on a cluster": {"on_each_member's_sign": {"agree": 5, "disagree": 0}, "on_each_pair's_order": {"agree": 10, "disagree": 0}}, "all methods": {"on_each_member's_sign": {"agree": 5, "disagree": 0}, "on_each_pair's_order": {"agree": 10, "disagree": 0}}, "HSE06-D3(BJ) against r²SCAN+rVV10": {"on_each_member's_sign": {"agree": 5, "disagree": 0}, "on_each_pair's_order": {"agree": 10, "disagree": 0}, "mean_difference": 0.006, "mean_absolute_difference_as_percent_of_the_mean_size": 1.7, "mean_absolute_difference_in_changes_between_members_as_percent_of_their_mean_size": 5.6}, "rev-vdW-DF2 against r²SCAN+rVV10": {"on_each_member's_sign": {"agree": 5, "disagree": 0}, "on_each_pair's_order": {"agree": 10, "disagree": 0}, "mean_difference": 0.508, "mean_absolute_difference_as_percent_of_the_mean_size": 23.0, "mean_absolute_difference_in_changes_between_members_as_percent_of_their_mean_size": 4.2}, "CCSD(T) on a cluster against r²SCAN+rVV10": {"on_each_member's_sign": {"agree": 5, "disagree": 0}, "on_each_pair's_order": {"agree": 10, "disagree": 0}, "mean_difference": 0.112, "mean_absolute_difference_as_percent_of_the_mean_size": 5.1, "mean_absolute_difference_in_changes_between_members_as_percent_of_their_mean_size": 8.0}, "RPBE against r²SCAN+rVV10": {"on_each_member's_sign": {"agree": 5, "disagree": 0}, "on_each_pair's_order": {"agree": 10, "disagree": 0}, "mean_difference": 0.998, "mean_absolute_difference_as_percent_of_the_mean_size": 45.1, "mean_absolute_difference_in_changes_between_members_as_percent_of_their_mean_size": 9.6}, "ωB97M-V on a cluster against r²SCAN+rVV10": {"on_each_member's_sign": {"agree": 5, "disagree": 0}, "on_each_pair's_order": {"agree": 10, "disagree": 0}, "mean_difference": 0.298, "mean_absolute_difference_as_percent_of_the_mean_size": 13.5, "mean_absolute_difference_in_changes_between_members_as_percent_of_their_mean_size": 4.9}}}]}